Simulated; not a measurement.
{"formula": "BaZrS3", "space_group": "Pm-3m", "property": "refractive index and optical absorption", "method": {"name": "r²SCAN+rVV10 by independent particles, moved to HSE06's gap, without excitons, local fields, phonons or spin–orbit coupling", "program": "dft", "known_error": "In our tests on 54 crystals with direct gaps over 1.2 eV, it missed the refractive index measured below the gap by 3% on average, while Abbe numbers were about a quarter too high, and absorption near the edge was often only half the measured."}, "notes": ["The onsets share the error of HSE06's gap. In our tests on 150 semiconductors to which it gave 1 to 4 eV, HSE06 missed the measured gap by 0.3 eV on average, and was up to about 1 eV too narrow in ionic ones."], "caution": "Some of these results are doubtful; see the notes after them.", "values": {"refractive_index_at_long_wavelengths": 2.84, "electronic_permittivity": 8.07, "refractive_index_at_589_nm": 3.49, "abbe_number": null, "onset_of_direct_absorption_at_1_per_μm_eV": 1.67, "onset_above_band_gap_eV": 0.46, "onset_of_direct_absorption_at_10_per_μm_eV": 2.08, "direct_absorption_at_589_nm_per_μm": 11, "efficiency_of_an_ideal_solar_cell_0.5_μm_thick_by_direct_absorption_percent": 19.2}, "structure": {"cell": {"a": 5.013}, "sites": [["Ba", "1a", 0, 0, 0], ["Zr", "1b", 0.5, 0.5, 0.5], ["S", "3c", 0, 0.5, 0.5]], "relaxed_in": "r²SCAN+rVV10", "starting_structure": "a calculated one from the Alexandria database"}, "ground_state": {"method": "r²SCAN+rVV10", "program": "dft", "energy_above_hull_meV_per_atom": 36, "magnetic_order": "none"}, "notes_on_the_results": {"notes": ["Every transition is moved up by 0.46 eV, which makes the least direct gap 1.65 eV, as in HSE06. The band gap in HSE06 is 1.21 eV, and without phonons nothing is absorbed between the two.", "The transition across r²SCAN+rVV10's least direct gap, at Γ, is allowed: its Kane energy 2|p|²/m is 1.50 eV, as a mean over polarisations. Several states lie at each end, and the Kane energy is summed over those at one end.", "Up to 9 eV, the mean ε₂, smoothed by 0.1 eV, has peaks of 11 at 4.1 eV and 6.5 at 7.0 eV.", "Light of 589 nm lies above the direct gap, so the index there is the real part of a complex one, which we haven't tested and which can change fast with the wavelength. The index doesn't rise from 656 nm to 486, where it is 3.42 and 3.25, so it has no Abbe number.", "Sunlight (AM1.5G) offers 39.6 mA/cm² above the band gap of 1.21 eV, of which a film 500 nm thick on a mirror, with no reflection at its front, absorbs 23.2 by direct transitions. With only the radiative loss of a perfect absorber with that gap, a film's efficiency would be 19.2%. With so indirect a gap a real film also absorbs with a phonon's help, as silicon does, and could be far more efficient.", "The remaining notes are on the crystal's structure and ground state.", "The crystal's relaxation began in space group Amm2 with 5 atoms in the primitive cell, and ended within 0.03 Å of the higher symmetry of space group Pm-3m.", "The crystal lies 36 meV per atom above another structure of this formula, one from the Materials Project in space group Pnma.", "At its size, the gap in r²SCAN+rVV10 is typically 20 to 40% too narrow, by our tests, and can be under half the real one."]}, "run_times": {"this_property": ["HSE06 single point with band energies (5 atoms, 108 k-points, bands at 3 k-points): 11 s on 16 vCPUs (AMD EPYC).", "r²SCAN+rVV10 single point with independent-particle optics (5 atoms, 250 k-points, 54 bands, k·p interpolation between the k-points): 29 s on 4 vCPUs (AMD EPYC).", "r²SCAN+rVV10 single point with independent-particle optics (5 atoms, 250 k-points, 1 k-point for the optics, 19 empty bands): 17 s on 4 vCPUs (AMD EPYC).", "Together these used 6.0 vCPU-minutes."]}}